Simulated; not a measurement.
{"reaction": "[CoI2]2 → 2 CoI2", "what": "Splitting the dimer of cobalt diiodide, in the gas", "about": "Each species is calculated as one uncharged molecule in vacuum, in its lowest form found, whatever its form in a real solid, liquid or vapour. Molecules are chosen to fill series, and some have never been made.", "series": ["Splitting the dimer of MI2, in the gas", "Splitting the dimer of CoZ2, in the gas"], "method": {"program": "The DFT code, in Gaussian basis sets, with all electrons and scalar relativity (X2C).", "structures": "Shapes, conformers and spins were searched with the learned potential OrbMol-v2. The lowest few of each spin were then relaxed in PBE0-D3(BJ), which also gave the harmonic vibrations. That used x2c-TZVPPall on C and H, and the energies' basis on other atoms.", "energies": "Single points on those structures, each with a search for lower electronic states, in x2c-TZVPPall (quadruple zeta from K on) with added diffuse functions, and with no counterpoise correction. Open shells are unrestricted, and so is a singlet where that lowers it. Each species has the spin that is lowest in ωB97M-V, which is the main method. ωB97M(2) is a double hybrid. Its second-order term can fail badly for a partly filled d shell, above all in the first row.", "thermal_terms": "An ideal gas at 1 bar, of rigid rotors with PBE0-D3(BJ)'s unscaled harmonic vibrations. The entropy of modes under about 100 cm⁻¹ is damped by Grimme's formula. Only one conformer counts, so entropies and free energies of floppy molecules are rough. All the methods share these terms, and the spin–orbit shift.", "charges_and_bond_orders": "Intrinsic charges and spin populations come from the DFT code's own form of intrinsic atomic orbitals, and bond orders are Wiberg–Mayer indices in similar orbitals.", "spin_orbit_coupling": "Its shift is that of self-consistent two-component PBE0, in a triple-zeta basis with spin–orbit core potentials on heavy atoms. A light degenerate radical has its first-order lowering instead, and a free F, Cl or Br atom has its hydride's shift plus that lowering (an atom's from the DFT code's built-in PBE atom)."}, "check_against_measurements": "This reaction counts as unchecked, as the check had too few cases like it. On 20 measured enthalpies of splitting dimers (halides of Li, Na, K, Al, Ga, In, Sn and Fe, and Al2Me6), ωB97M-V is off by a mean of 5 kJ/mol (3.1%), and passes the marks that were set beforehand.", "check_of_the_search": "Of 139 random reactions that were searched again, with 2.5 times the effort and other random starts, 0 of 263 species and 2 of 32 saddles came out over 4 kJ/mol lower. The largest fall in a barrier was 41 kJ/mol (13%). The reaction enthalpies moved by a mean of 0.1 kJ/mol (0.04%). That leaves out 1 whose repeat hadn't ended.", "doubts": ["Some of these results are doubtful; see the notes after them."], "products_less_reactants": {"enthalpy_at_298_K_kJ_per_mol": {"ωB97M-V": 131.8, "PBE0-D3(BJ)": 138.4, "r²SCAN-D4": 136.4, "ωB97M(2)": 137.0}, "agreement": "The 4 values agree on its sign. They span 7 kJ/mol, or 5% of ωB97M-V's.", "no_value": {"CCSD(T)": "A species has opposed spins, which this run wasn't set up to hold."}, "its_parts_kJ_per_mol": {"ωB97M-V electronic energy": 133.3, "spin–orbit shift": -0.9, "PBE0-D3(BJ) zero-point energy": -1.0, "heating to 298 K": 0.5}, "PBE0-D3(BJ)_entropy_at_298_K_J_per_mol_K": 150, "ωB97M-V_Gibbs_energy_at_1_bar_kJ_per_mol": {"298 K": 87, "500 K": 54, "700 K": 20}, "D3(BJ)_dispersion's_part_of_PBE0's_value_kJ_per_mol": 17.7}, "ceilings_on_the_rate": {"method": "A rough ceiling, as no path was searched: the equilibrium constant, times the rate at which the two products would rejoin if every collision of hard spheres 5 Å across did so, and at most kT/h. A barrier to rejoining, a change of spin or the need to line up makes the real rate lower, perhaps by powers of ten. It's the forward rate alone, in the high-pressure limit, so a small molecule at a reactor's pressure can be far slower, and a surface far faster. The rates aren't checked against measurements, and an error of 10 kJ/mol changes one 8-fold at 300 °C. The methods share their entropies, whose error can be tenfold too, and isn't in the spread.", "200 °C": {"log10_of_the_rate_per_s": {"ωB97M-V": 2.8, "PBE0-D3(BJ)": 2.0, "r²SCAN-D4": 2.2, "ωB97M(2)": 2.2}, "spread_across_methods_in_powers_of_ten": 0.7, "in_ωB97M-V": {"set_by": "the products' parting", "ΔH_kJ_per_mol": 132, "log10_of_the_prefactor_of_exp(−ΔH/RT)_per_s": 17.4}}, "300 °C": {"log10_of_the_rate_per_s": {"ωB97M-V": 5.4, "PBE0-D3(BJ)": 4.8, "r²SCAN-D4": 5.0, "ωB97M(2)": 4.9}, "spread_across_methods_in_powers_of_ten": 0.6, "in_ωB97M-V": {"set_by": "the products' parting", "ΔH_kJ_per_mol": 133, "log10_of_the_prefactor_of_exp(−ΔH/RT)_per_s": 17.5}}, "400 °C": {"log10_of_the_rate_per_s": {"ωB97M-V": 7.2, "PBE0-D3(BJ)": 6.7, "r²SCAN-D4": 6.9, "ωB97M(2)": 6.8}, "spread_across_methods_in_powers_of_ten": 0.5, "in_ωB97M-V": {"set_by": "the products' parting", "ΔH_kJ_per_mol": 133, "log10_of_the_prefactor_of_exp(−ΔH/RT)_per_s": 17.5}}}, "species": [{"species": "[CoI2]2", "name": "cobalt diiodide dimer", "formula": "Co2I4", "spin": "singlet", "⟨S²⟩_in_ωB97M-V": 3.009, "spins_tried": ["singlet", "triplet", "septet"], "electronic_energies_of_other_low_spins_over_this_one_kJ_per_mol": {"septet": {"ωB97M-V": 2.7, "PBE0-D3(BJ)": 4.0, "r²SCAN-D4": 6.2, "ωB97M(2)": 4.8}}, "starts_relaxed": {"by the learned potential": 62, "by DFT, until clearly higher": 7}, "in_PBE0-D3(BJ)": {"bonds_to_the_centre": [{"ligand": "I", "count": 2, "binds": "bridging", "distances_Å": {"Co–I": [2.599, 2.6]}, "sum_of_those_bonds'_orders": 0.84, "ligand's_intrinsic_charge_e": -0.47}, {"ligand": "I", "count": 2, "distances_Å": {"Co–I": 2.432}, "bond_order": 0.78, "relaxed_force_constant_N_per_m": 154, "ligand's_intrinsic_charge_e": -0.52}], "angles_degrees": {"I–Co–I": [100, 130]}, "distance_between_the_centres_Å": 3.343, "bond_order_between_the_centres": 0.0, "centre's_charge_e": {"intrinsic": 0.98, "Bader": 0.88}, "centre's_intrinsic_spin_population": 2.66, "dipole_moment_D": 0.19, "highest_filled_level_eV": -7.63, "orbital_gap_eV": 3.98, "zero_point_energy_kJ_per_mol": 8.3, "entropy_at_298_K_J_per_mol_K": 492, "strongest_harmonic_infrared_bands_[cm⁻¹,km/mol]": [[216, 23], [285, 150]], "atoms_Å": "Co 0.000 0.000 0.000; I -1.122 1.117 -2.061; I 2.289 0.159 0.804; Co -3.103 -0.330 -1.201; I -1.986 -1.435 0.870; I -5.330 -0.635 -2.128"}}, {"species": "CoI2", "name": "cobalt diiodide", "formula": "CoI2", "spin": "quartet", "⟨S²⟩_in_ωB97M-V": 3.763, "spins_tried": ["doublet", "quartet"], "starts_relaxed": {"by the learned potential": 14, "by DFT, until clearly higher": 6}, "in_PBE0-D3(BJ)": {"bonds_to_the_centre": [{"ligand": "I", "count": 2, "distances_Å": {"Co–I": 2.408}, "bond_order": 0.79, "relaxed_force_constant_N_per_m": 177, "ligand's_intrinsic_charge_e": -0.49}], "angles_degrees": {"I–Co–I": [180]}, "centre's_charge_e": {"intrinsic": 0.98, "Bader": 0.85}, "centre's_intrinsic_spin_population": 2.7, "dipole_moment_D": 0.0, "highest_filled_level_eV": -7.9, "orbital_gap_eV": 4.06, "zero_point_energy_kJ_per_mol": 3.6, "entropy_at_298_K_J_per_mol_K": 321, "strongest_harmonic_infrared_bands_[cm⁻¹,km/mol]": [[350, 93]], "atoms_Å": "Co 0.000 0.000 0.000; I 2.252 -0.204 0.827; I -2.252 0.204 -0.826"}}], "notes_on_the_results": {"doubts": ["In ωB97M-V, [CoI2]2 is a mixture of spins (⟨S²⟩ is 3.01, against 0.00 for a pure singlet), and its energy isn't corrected for that.", "In ωB97M-V the septet of [CoI2]2 is only 3 kJ/mol higher, which is too little to be sure of its spin.", "CoI2 has a degenerate ground state, whose spin–orbit lowering (about 6 kJ/mol to first order) is treated only roughly, and may be missed in part or wholly. Every method shares that error."], "remarks": ["The dimer is bridged by 2 I."]}, "run_times": ["search over shapes, conformers and spins, with the learned potential OrbMol-v2, 2 runs (3 to 6 atoms): 14 to 69 s each on 4 vCPUs (AMD EPYC).", "PBE0-D3(BJ) relaxations and vibrations, in the DFT code (6 atoms): 7,257 s on 16 vCPUs (AMD EPYC).", "single points in four functionals, with PBE0's charges and bond orders, in the DFT code, 2 runs (6 atoms): 1,724 to 2,062 s each on 8 vCPUs (AMD EPYC).", "PBE0-D3(BJ) relaxations and vibrations, in the DFT code (3 atoms): 2,510 s on 4 vCPUs (AMD EPYC).", "single points in four functionals, with PBE0's charges and bond orders, in the DFT code (3 atoms): 341 s on 4 vCPUs (AMD EPYC).", "PBE0 single points without and with spin–orbit coupling, in the DFT code (6 atoms): 1,140 s on 8 vCPUs (AMD EPYC).", "CCSD(T) in a triple-zeta basis, and MP2 in a quadruple-zeta one, in the DFT code, in which at least one calculation stopped for want of memory, 2 runs (6 atoms): 5,235 to 5,410 s each on 16 vCPUs (AMD EPYC, Intel Xeon).", "CCSD(T) in a triple-zeta basis, and MP2 in a quadruple-zeta one, in the DFT code, 2 runs (6 atoms): 10,020 to 13,575 s each on 32 vCPUs (AMD EPYC).", "PBE0 single points without and with spin–orbit coupling, in the DFT code (3 atoms): 81 s on 4 vCPUs (AMD EPYC).", "CCSD(T) in a triple-zeta basis, and MP2 in a quadruple-zeta one, in the DFT code (3 atoms): 264 s on 8 vCPUs (Intel Xeon)."]}